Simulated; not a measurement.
{"formula": "Rb2TmTe3O12", "space_group": "R-3m", "property": "magnetic ground state among collinear orders", "method": {"name": "r²SCAN", "program": "our DFT code", "known_error": "On oxides and halides that come out as metals without a U in our tests, it told rightly whether a magnet has a net moment or is an antiferromagnet in 25 of 44, and gave moments to 32 of 38 that have no magnetic order. Its competing phases and elements may have used any of our builds. Put on one zero, their energies agreed within 0.13 meV per atom in nine of ten, but about one magnetic run in fifty ended in another state."}, "notes": ["The moments are spins alone, and a site's is that within a sphere whose radius is about 0.4 of its atom's shortest bond.", "A label such as O1 counts that element's sites, in the structure's order.", "The values with spin–orbit coupling rest on a further run, with no atom moved and the spins started along c. All the others leave it out. That run, and the one without it on the same k-points, are VASP's in r²SCAN, since our DFT code can't add it with our PAW files that hold 4f electrons in the core. VASP's hold them there too.", "Tm is calculated as trivalent, with its 4f electrons held in the core, so their moment and levels are left out. Its PAW file is pslibrary's, regenerated with an added f projector that was set by agreement with VASP.", "Without a U, r²SCAN can turn an insulating oxide or halide with moments into a metal.", "The ground state's values with spin–orbit coupling are our DFT code's without it, plus the changes that VASP finds in r²SCAN, since our DFT code can't add it with our PAW files that hold 4f electrons in the core.", "r²SCAN can give a metal moments that are too large, or that the real one lacks, and can choose the wrong order."], "caution": "Some of these results are doubtful; see the notes after them.", "values": {"magnetic_order_without_4f_moments": "ferromagnetic", "kind_of_order_is_decided_in_this_method": false, "net_moment_without_4f_moments_μB_per_formula_unit": 1.0, "magnetisation_without_4f_moments_T": 0.041, "site_moments_without_4f_moments_μB": {"O1": 0.06, "O2": 0.1}, "spin_polarisation_at_fermi_level_percent_without_4f_moments": -96, "whole_band_gap_of_the_insulating_spin_eV": 2.59, "with_spin_orbit": {"net_spin_moment_without_4f_moments_μB_per_formula_unit": 1.0}, "without_it_on_the_same_k_points": {"net_spin_moment_without_4f_moments_μB_per_formula_unit": 1.0}, "list_of_orders": [{"order": "parallel spins", "energy_meV_per_magnetic_atom": 0}, {"order": "no moments", "energy_meV_per_magnetic_atom": 2.9}]}, "structure": {"cell": {"a": 7.305, "c": 18.411}, "sites": [["Rb", "6c", 0, 0, 0.3775], ["Tm", "3a", 0, 0, 0], ["Te", "9d", 0.5, 0, 0.5], ["O", "18h", 0.1316, 0.8684, 0.1827], ["O", "18h", 0.1426, 0.8574, 0.9329]], "relaxed_in": "r²SCAN", "starting_structure": "a calculated one from the Alexandria database"}, "ground_state": {"method": "r²SCAN", "program": "our DFT code", "energy_above_hull_meV_per_atom": 22}, "notes_on_the_results": {"notes": ["By their coarse meshes of k-points, the list's energies can be several meV off.", "The polarisation is averaged over about 0.1 eV, and is negative since it favours the minority spin.", "The magnetic order is undecided, since the lowest states are too close to rank with confidence. One of them has no moments, and the values are for another.", "This is the lowest state found from eight collinear starts. The list's distances and energies, per O, are from rougher runs with fewer k-points, on the structure relaxed from parallel spins. With the two compared states relaxed and with the full k-points, the best other state lies 2.8 meV per O higher.", "The ground state's Fermi level lies about 0.2 eV below a gap of about 2.3 eV, with 1 hole between them for every 18 atoms. It is a half-metal, with its gap in the majority spin."]}}